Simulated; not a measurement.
{"formula": "BaPt5Ga3", "space_group": "Cmcm", "property": "optical response and colour of a metal", "method": {"name": "r²SCAN", "program": "dft", "known_error": "In our tests on 21 metals, its reflectance near 633 nm missed the measured one by 4 percentage points in the median, but by 19 to 28 in copper, TiN and AuAl₂, and in an earlier test by 38 in VN."}, "notes": ["The spectrum is that of independent particles, without local fields or spin–orbit coupling. The free electrons' damping isn't calculated, but taken as 0.1 eV. The transitions between bands are smeared by 0.1 eV, and their lifetimes, which would smooth peaks and dips, are left out.", "A reflectance is a flat surface's at normal incidence, and the colour is that of its mirror reflection in daylight. They and ε are means over polarisations. The film is free-standing and has that mean ε, and the sunlight is AM1.5G. The sphere is far smaller than the wavelength, and a value for a range is a mean over photon energy.", "The lowest plasmon is taken as the first energy at which ε₁ rises through zero with an ε₂ under 2, or under 5 if that zero is sharp. The strongest peak of energy loss can lie far higher. Over 8 eV ε₁ often grazes zero, so the plasmon can be many eV wide, and another zero could have counted. Its energy hasn't been tested against measurement."], "structure": {"cell": {"a": 4.09, "b": 13.02, "c": 12.794}, "sites": [["Ba", "4c", 0, 0.1687, 0.25], ["Pt", "4a", 0, 0, 0], ["Pt", "8f", 0, 0.1979, 0.57], ["Pt", "8f", 0, 0.4509, 0.1432], ["Ga", "4c", 0, 0.8979, 0.25], ["Ga", "8f", 0, 0.3808, 0.5395]], "relaxed_in": "r²SCAN", "starting_structure": "a calculated one from the Alexandria database"}, "values": {"unscreened_plasma_energy_of_free_electrons_eV": 3.4, "least_unscreened_plasma_energy_over_polarisations_eV": 2.95, "polarisation_of_plasmon_and_onset": "along a", "lowest_plasmon_eV": 12.2, "interband_onset_eV": null, "reflectance_percent": {"450 nm": 52, "550 nm": 55, "633 nm": 55, "650 nm": 55}, "permittivity_at_633_nm": {"ε1": -2.0, "ε2": 19}, "interband_ε2": {"0.5 eV": 70, "0.75 eV": 57, "1 eV": 45, "1.25 eV": 27, "1.5 eV": 21, "2 eV": 18, "3 eV": 11, "5 eV": 5.3}, "plasmonic_quality_−ε1/ε2_at_633_nm": 0.11, "colour_CIELAB": {"L*": 79, "a*": -1, "b*": 2, "C*": 2}, "sunlight_absorbed_by_an_opaque_piece_percent": 40, "daylight_through_a_10_nm_film_percent": 26, "width_of_hyperbolic_range_eV": 0.0, "absorption_of_a_small_sphere_in_water_um2_per_um3": {"400 to 700 nm": 19, "700 to 1350 nm": 5.7}, "mean_interband_ε2_from_800_to_2500_nm": 42}, "ground_state": {"method": "r²SCAN", "program": "dft", "energy_above_hull_meV_per_atom": 30, "magnetic_order": "none"}, "notes_on_the_results": {"notes": ["The free electrons' plasma energy is 3.40 eV (3.7 along a, 3.0 along b and 3.5 along c). The plasmon is given for light polarised along a, where the crystal conducts best. That polarisation's ε₁ first rises through zero at 5.23 eV, but with an ε₂ of 4.9 that is too damped to count as a plasmon. With such a loss a zero counts only if its width is under a fifth of its energy, and this one's width is more than that energy. The lowest zero that is sharp, or has little loss, is the plasmon at 12.20 eV.", "For light polarised along a, the ε₂ of the transitions between bands is already over 1 at 0.3 eV, the lowest energy that is looked at, so no onset is given. A clear window, in which it stays under 1 just above the plasmon, is looked for only where the plasmon lies under 5 eV.", "At 633 nm, by axis, ε is −3.4 + 20i along a, −5.0 + 17i along b and 2.5 + 19i along c. Depending on the polarisation, it reflects 57% along a, 58% along b and 51% along c, a contrast of 7 points.", "The absorption of a small sphere of it in water has no strong, clear peak between 0.5 and 5 eV, but rises to 64 μm² per μm³ by 5 eV. The sphere's plasmon needs ε₁ near −3.5 and a small ε₂.", "From 4.40 eV to 5.23 eV, ε₁ is negative for one polarisation and positive for another, and that is the widest of several such stretches. But to count as hyperbolic it has to be larger in size than ε₂ in both, and no such range is 0.05 eV wide. Within that stretch it comes nearest at 4.59 eV, where ε is −0.83 + 5.4i along a, 0.76 + 5.0i along b and −0.17 + 5.7i along c."]}, "run_times": {"this_property": ["r²SCAN single point with independent-particle optics (18 atoms, 192 k-points, 301 bands, k·p interpolation between the k-points): 3.4 min on 16 vCPUs (AMD EPYC)."]}}